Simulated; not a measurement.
{"formula": "KHg2RuCl8", "space_group": "P-1", "property": "Mössbauer parameters", "of": {"nucleus": "99Ru"}, "method": {"name": "r²SCAN+rVV10", "program": "dft", "known_error": "In our tests its isomer shifts missed 11 measured ones by 0.06 mm/s on average, of a range of 1.9."}, "notes": ["The parameters are for atoms at rest. Velocities are for the γ ray of 89.4 keV. The coupling is eQVzz, for the excited level's tabulated quadrupole moment Q of +231 mb (Stone, IAEA, INDC(NDS)-0833, 2021).", "The hyperfine field rests on the calculated magnetic order, leaves out its orbital and dipolar parts, which can be as large, and isn't given as a value. In our tests on two oxides, with parallel spins, it was 0.9 and 2.9 times the measured one.", "The isomer shift is against Ru metal, from the density at the nucleus by a straight line that is fitted to the measured shifts of 11 sites. Four of those are complex ions, which we calculated in salts of our own choice. We haven't compared this nucleus's calculated couplings with measured ones.", "Spin–orbit coupling is left out, which can move the gradients at and beside Hg. In our tests it moved some heavy elements' by next to nothing, and Bi's in Bi₂Se₃ by over half.", "The gradients are those of the magnetic state, whose order, uneven filling of the orbitals or slight distortion can give a site a gradient or an asymmetry that the structure's symmetry forbids.", "The gradient at Ru depends on how its open d shell is filled, which spin–orbit coupling, left out here, can change. In our tests on four salts of Fe with nearly degenerate d orbitals, the splittings were mostly 1.6 to 3 times too large.", "The remaining notes are on the crystal's structure and ground state.", "Without a U, the gap in r²SCAN+rVV10 of a compound with moments on an open d shell can be several times too narrow.", "The magnetic orders were compared without spin–orbit coupling, which is strong on Ru, and can change which is lowest.", "r²SCAN+rVV10 can choose the wrong magnetic order, or give one to a crystal that really has none."], "caution": "The crystal's structure or ground state is in some doubt; see the notes after the results.", "structure": {"cell": {"a": 6.616, "b": 6.319, "c": 7.775, "alpha": 95.71, "beta": 91.88, "gamma": 91.17}, "sites": [["K", "1a", 0, 0, 0], ["Hg", "2i", 0.4846, 0.4807, 0.2419], ["Ru", "1g", 0, 0.5, 0.5], ["Cl", "2i", 0.1911, 0.7448, 0.6883], ["Cl", "2i", 0.1187, 0.6673, 0.2666], ["Cl", "2i", 0.2868, 0.2801, 0.4764], ["Cl", "2i", 0.4009, 0.234, 0.9485]], "relaxed_in": "r²SCAN+rVV10", "starting_structure": "a calculated one from the Alexandria database"}, "values": {"sites": {"Ru": {"isomer_shift_mm_per_s": -0.58, "quadrupole_coupling_mm_per_s": -1.41, "Vzz_1e21_V_per_m2": -18.3, "asymmetry": 0.05, "Vzz_axis": "towards a neighbouring Cl", "contact_hyperfine_field_T": null}}}, "ground_state": {"method": "r²SCAN+rVV10", "program": "dft", "energy_above_hull_meV_per_atom": 18, "magnetic_order": "antiferromagnetic", "kind_of_order_is_decided_in_this_method": false}, "notes_on_the_results": {"notes": ["At Ru the calculation gives a contact hyperfine field of size 18.9 T.", "By Löwdin's projections, Ru's d orbitals hold 6.77 electrons, and dxy + dx²−y² − (dxz + dyz)/2 − dz² is −0.62, with z along the axis of Vzz. These counts move charge from anions to cations, so they compare only between sites with like neighbours, and to about 0.03 electron. A positive imbalance makes Vzz more positive, but uneven p orbitals, which aren't counted, often outweigh it.", "The remaining notes are on the crystal's structure and ground state.", "The crystal's relaxation moved far from the starting structure.", "The magnetic order is undecided, since the lowest states are too close to rank with confidence.", "The gap depends on the order: in r²SCAN+rVV10 and on the same k-points, another state, with a net moment of 1.0 μB per formula unit, has a gap that is 0.15 eV narrower."]}, "run_times": {"this_property": ["r²SCAN+rVV10 single point with electric field gradients (24 atoms, 63 k-points, spin-polarised): 64 s on 16 vCPUs (Intel Xeon).", "r²SCAN+rVV10 single point (24 atoms, 63 k-points, spin-polarised): 91 s on 16 vCPUs (Intel Xeon).", "Together these used 41 vCPU-minutes."]}}